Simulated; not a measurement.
{"formula": "MnAl", "space_group": "P4/mmm", "property": "orbital make-up of the electronic states", "method": {"name": "r²SCAN, with Löwdin's projections of the states", "program": "our DFT code", "known_error": "In our tests on 61 crystals, our DFT code and VASP agreed within 0.05 eV on a centre and 1 point on a share nine times in ten, but another choice of orbitals often changes a share by 10 to 60% of itself, and typically moves a centre by 0.1 eV, or by 0.3 for an early metal's d and 0.7 for a metal's p."}, "notes": ["Our DFT code projects the states on free atoms' orbitals, made orthogonal by Löwdin's method, and our own script averages over energy, so counts and shares are approximate.", "A shell's centre is the mean energy of the middle 80% of its filled states, over all its element's atoms, and its marks are the means around their 10% and 90% points. Its count includes its share of the bonds, so a formally empty shell has one too.", "Energies are from the Fermi level, and states are counted down to −12 eV, or −17 for Al 3p. A shell may have gaps between its marks, so its centre is a mean and needn't be a level. Weight in a distant band can pull a mark far out, and the centre too.", "Densities of states are of both spins, and are converged to about 5%, except beside narrow peaks and in dips. Those at the Fermi level are averaged over about 0.1 eV, so beside a steep edge they take in its tail.", "The rest of the states lies in shells that aren't named, such as most elements' outer s, or in no orbital, as between the atoms. Most metals' empty p shells aren't projected on, so their neighbours' counts and shares take in part of that weight.", "The remaining notes are on the crystal's structure and ground state.", "r²SCAN can give a metal moments that are too large, or that the real one lacks, and can choose the wrong order.", "r²SCAN's large moments on Mn made several metals' volumes over 5% too large in our tests."], "structure": {"cell": {"a": 2.786, "c": 3.578}, "sites": [["Mn", "1a", 0, 0, 0], ["Al", "1d", 0.5, 0.5, 0.5]], "relaxed_in": "r²SCAN", "starting_structure": "a calculated one from the Materials Project"}, "values": {"filled_shells": {"Mn 3d": {"electrons_per_atom": 5.8, "centre_eV": -2.39, "lower_mark_eV": -4.2, "upper_mark_eV": -0.7}, "Al 3p": {"electrons_per_atom": 2.5, "centre_eV": -3.68, "lower_mark_eV": -7.5, "upper_mark_eV": -0.9}}, "states_at_the_fermi_level_per_eV_per_atom": 0.36, "mean_states_per_eV_per_atom_in_ranges_from_the_fermi_level": {"−1.5 to 0 eV": 0.65, "−0.3 to 0 eV": 0.3, "0 to 0.3 eV": 0.43, "0 to 1.5 eV": 0.45}, "shares_at_the_fermi_level_percent": {"Mn 3d": 62, "Al 3p": 29, "the rest": 9}, "states_at_the_fermi_level_per_eV_per_atom_of_its_element": {"Mn 3d": 0.45, "Al 3p": 0.21}}, "ground_state": {"method": "r²SCAN", "program": "our DFT code", "energy_above_hull_meV_per_atom": 0, "magnetic_order": "antiferromagnetic"}, "notes_on_the_results": {"notes": ["Within 1.5 eV of the Fermi level the density of states, per eV and atom and averaged over about 0.1 eV, is highest (1.25) at −0.75 eV. It stays above half of that from −0.97 to −0.43 eV. Within 1.5 eV of the Fermi level it is lowest (0.27) at +1.00 eV."]}, "run_times": {"this_property": ["Our DFT code, r²SCAN single point with density of states (4 atoms, 845 k-points, 4,761-point k-mesh for the density of states, spin-polarised): 11 s on 4 vCPUs (AMD EPYC)."]}}